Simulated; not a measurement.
{"formula": "CaSc2Pd4Ga", "space_group": "R-3m", "property": "optical response and colour of a metal", "method": {"name": "r²SCAN", "program": "dft", "known_error": "In our tests on 21 metals, its reflectance near 633 nm missed the measured one by 4 percentage points in the median, but by 19 to 28 in copper, TiN and AuAl₂, and in an earlier test by 38 in VN."}, "notes": ["The spectrum is that of independent particles, without local fields or spin–orbit coupling. The free electrons' damping isn't calculated, but taken as 0.1 eV. The transitions between bands are smeared by 0.1 eV, and their lifetimes, which would smooth peaks and dips, are left out.", "A reflectance is a flat surface's at normal incidence, and the colour is that of its mirror reflection in daylight. They and ε are means over polarisations. The film is free-standing and has that mean ε, and the sunlight is AM1.5G. The sphere is far smaller than the wavelength, and a value for a range is a mean over photon energy. The dip is the lowest clear local minimum from 390 to 750 nm, and its place is only rough.", "The lowest plasmon is taken as the first energy at which ε₁ rises through zero with an ε₂ under 2, or under 5 if that zero is sharp. The strongest peak of energy loss can lie far higher. Over 8 eV ε₁ often grazes zero, so the plasmon can be many eV wide, and another zero could have counted. Its energy hasn't been tested against measurement."], "structure": {"cell": {"a": 4.61, "c": 23.497}, "sites": [["Ca", "3a", 0, 0, 0], ["Sc", "6c", 0, 0, 0.2414], ["Pd", "6c", 0, 0, 0.128], ["Pd", "6c", 0, 0, 0.3912], ["Ga", "3b", 0, 0, 0.5]], "relaxed_in": "r²SCAN", "starting_structure": "a calculated one from the Alexandria database"}, "values": {"unscreened_plasma_energy_of_free_electrons_eV": 4.46, "least_unscreened_plasma_energy_over_polarisations_eV": 4.39, "polarisation_of_plasmon_and_onset": "none, as they are those of the mean ε", "lowest_plasmon_eV": 11.11, "interband_onset_eV": null, "reflectance_percent": {"450 nm": 37, "550 nm": 43, "633 nm": 46, "650 nm": 49}, "permittivity_at_633_nm": {"ε1": -2.3, "ε2": 7.8}, "dip_in_reflectance": {"wavelength_nm": 400, "reflectance_percent": 35}, "interband_ε2": {"0.5 eV": 95, "0.75 eV": 53, "1 eV": 27, "1.25 eV": 12, "1.5 eV": 9.0, "2 eV": 7.7, "3 eV": 8.1, "5 eV": 9.9}, "plasmonic_quality_−ε1/ε2_at_633_nm": 0.3, "colour_CIELAB": {"L*": 71, "a*": -2, "b*": 6, "C*": 7}, "sunlight_absorbed_by_an_opaque_piece_percent": 39, "daylight_through_a_10_nm_film_percent": 43, "width_of_hyperbolic_range_eV": 0.0, "absorption_of_a_small_sphere_in_water_um2_per_um3": {"400 to 700 nm": 25, "700 to 1350 nm": 7.5}, "mean_interband_ε2_from_800_to_2500_nm": 34}, "ground_state": {"method": "r²SCAN", "program": "dft", "energy_above_hull_meV_per_atom": 99, "magnetic_order": "none"}, "notes_on_the_results": {"notes": ["The free electrons' plasma energy is 4.46 eV (4.4 across c and 4.6 along c). The mean ε₁ first rises through zero at 2.11 eV, but with an ε₂ of 8.7 that is too damped to count as a plasmon. The lowest zero that is sharp, or has little loss, is the plasmon at 11.11 eV.", "Up to 8 eV, the mean ε₂ of the transitions between bands has local peaks of 10 at 2.3 eV, 9.9 at 3.8 eV and 10 at 5.1 eV. It is already over 1 at 0.3 eV, the lowest energy that is looked at, so no onset is given. A clear window, in which it stays under 1 just above the plasmon, is looked for only where the plasmon lies under 5 eV.", "At 633 nm, by axis, ε is −1.3 + 7.6i across c and −4.4 + 8.2i along c. Depending on the polarisation, it reflects 42% across c and 53% along c, a contrast of 12 points by the unrounded values.", "Between 0.5 and 5 eV, a small sphere of it in water absorbs with its most prominent peak at 1.94 eV, where its cross-section for each volume is 25 μm² per μm³ and ε is −1.6 + 7.6i for the polarisation that absorbs most. By 5 eV that cross-section has risen further, to 47. The sphere's plasmon needs ε₁ near −3.5 and a small ε₂.", "From 3.87 eV to 4.28 eV, ε₁ is negative for one polarisation and positive for another, and that is the widest of several such stretches. But to count as hyperbolic it has to be larger in size than ε₂ in both, and no such range is 0.05 eV wide. Within that stretch it comes nearest at 4.08 eV, where ε is 1.5 + 8.2i across c and −1.4 + 8.6i along c."]}, "run_times": {"this_property": ["r²SCAN single point with independent-particle optics (8 atoms, 500 k-points, 138 bands, k·p interpolation between the k-points): 75 s on 4 vCPUs (AMD EPYC)."]}}